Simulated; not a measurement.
{"formula": "Sr2ZnUS5", "space_group": "Cmc2_1", "property": "refractive index and optical absorption", "method": {"name": "r²SCAN by independent particles, moved to HSE06's gap, without excitons, local fields, phonons or spin–orbit coupling", "program": "dft", "known_error": "We have no test on magnets, and in our tests on 54 other crystals with direct gaps over 1.2 eV, it missed the refractive index measured below the gap by 3% on average."}, "notes": ["Spin–orbit coupling, which is left out, splits a partly filled f shell, and may change the gap and this spectrum markedly.", "The onsets share the error of HSE06's gap. We have no test on such magnets, and in our tests on four magnetic dioxides of actinides HSE06 missed the measured gap by 0.3 eV on average.", "The remaining notes are on the crystal's structure and ground state.", "A partly filled 5f shell has several states in r²SCAN, and a calculation can end in one that is up to 0.1 eV per atom above the lowest, with another gap and another ranking of the magnetic orders.", "The ground state's moments on uranium are the spins alone, without the orbital moments that spin–orbit coupling brings. The real moments on uranium, and their order, may be quite different, or they may vanish.", "r²SCAN puts the filled 5f levels of uranium too high and the empty ones too low, so the real gap may be much wider than r²SCAN's.", "r²SCAN can choose the wrong magnetic order, or give one to a crystal that really has none."], "caution": "Some of these results are doubtful; see the notes after them.", "values": {"refractive_index_at_long_wavelengths": 2.29, "electronic_permittivity": 5.26, "refractive_index_at_589_nm": 2.47, "refractive_index_at_589_nm_by_polarisation": {"along a": 2.72, "along b": 2.36, "along c": 2.31}, "birefringence_at_long_wavelengths": 0.184, "birefringence_at_589_nm": 0.41, "abbe_number": null, "onset_of_direct_absorption_at_1_per_μm_eV": 2.29, "onset_above_band_gap_eV": 0.08, "onset_of_direct_absorption_at_10_per_μm_eV": 2.87, "direct_absorption_at_589_nm_per_μm": 0, "efficiency_of_an_ideal_solar_cell_0.5_μm_thick_by_direct_absorption_percent": 16.0}, "structure": {"cell": {"a": 4.042, "b": 17.347, "c": 12.416}, "sites": [["Sr", "4a", 0, 0.108, 0], ["Sr", "4a", 0, 0.1222, 0.3624], ["Zn", "4a", 0, 0.4459, 0.2488], ["U", "4a", 0, 0.2042, 0.664], ["S", "4a", 0, 0.0489, 0.6489], ["S", "4a", 0, 0.2911, 0.0173], ["S", "4a", 0, 0.3094, 0.3131], ["S", "4a", 0, 0.356, 0.6776], ["S", "4a", 0, 0.4976, 0.9119]], "relaxed_in": "r²SCAN", "starting_structure": "a calculated one from the Alexandria database"}, "ground_state": {"method": "r²SCAN", "program": "dft", "energy_above_hull_meV_per_atom": 28, "magnetic_order": "antiferromagnetic", "kind_of_order_is_decided_in_this_method": false}, "notes_on_the_results": {"notes": ["Every transition is moved up by 1.53 eV, which makes the least direct gap 2.21 eV, as in HSE06. That is also its band gap. The spectrum's run in the DFT code moved the transitions up by 1.36 eV, and our own script moved them from there to HSE06's direct gap, keeping their dipoles and finding the change in ε₁ by the Kramers–Kronig relation.", "The transition across r²SCAN's least direct gap is weak: its Kane energy 2|p|²/m is 0.02 eV, as a mean over polarisations (0.05 along a, 0.00 along b and 0.00 along c). That is summed over the 2 transitions within about 0.03 eV of the lowest. The first transition at that point whose mean Kane energy is 1 eV or more lies 3.04 eV higher.", "Some polarisation reaches 1 per μm at 2.23 eV, and at 3.29 eV all of them do, a spread of 1.06 eV. By axis, it is first reached at 2.23 eV along a, 3.29 eV along b and 2.52 eV along c.", "Up to 9 eV, the mean ε₂, smoothed by 0.1 eV, has peaks of 1.9 at 2.9 eV and 7.6 at 8.3 eV.", "The mean index rises by 0.1765 from 656 to 486 nm, for an Abbe number of 8.3, which doesn't count, since the crystal absorbs at or near those wavelengths.", "The mean indices, the absorption, its onsets and the efficiency are from n and k averaged over the three principal polarisations, whose permittivities are the eigenvalues of the complex tensor. The electronic permittivity is the mean of those eigenvalues in the static limit, and so needn't be the mean index squared.", "Sunlight (AM1.5G) offers 10.5 mA/cm² above the band gap of 2.21 eV, of which a film 500 nm thick on a mirror, with no reflection at its front, absorbs 9.1. With only the radiative loss of a perfect absorber with that gap, a film's efficiency would be 16.0%. That is as uncertain as the absorption near the edge.", "The shift exceeds the gap that it corrects, so the strength of the absorption near the edge is uncertain. Where that absorption is strong, the index is uncertain too, even at long wavelengths. In a magnet one shift for all transitions is crude, and those within an ion's own shell, which colour many such crystals, are missing. With uranium, spin–orbit coupling could lower the edge by anything from almost nothing to about 1.2 eV, and no value from this spectrum is corrected for that. If p, d or f levels of uranium form a band edge, spin–orbit coupling mixes them, which can brighten a weak or forbidden transition, though not one that parity forbids, and can shrink the spread between polarisations. r²SCAN misplaces the f levels of uranium, so the transitions from or to them are unreliable.", "The HSE06 gap to which the spectrum is moved is itself unsure. Another state of the electrons lies only 0.4 meV per atom above the one that is taken, and has a gap of about 2.0 eV, so the shift hangs on a very small difference in energy.", "The remaining notes are on the crystal's structure and ground state.", "The magnetic order is undecided, since the lowest states are too close to rank with confidence."]}, "run_times": {"this_property": ["HSE06 single point with band energies, 2 runs (36 atoms, 10 k-points, bands at 6 k-points, spin-polarised): 18 to 34 min each on 32 vCPUs (AMD EPYC).", "PBEsol+U single point, 2 runs (36 atoms, 4 k-points, spin-polarised): 29 s to 2.5 min each on 4 vCPUs (AMD EPYC).", "PBEsol+U single point (36 atoms, 4 k-points, spin-polarised): 3.0 min on 16 vCPUs (Intel Xeon).", "PBEsol+U search for the lowest filling of the orbitals (36 atoms, 4 k-points, spin-polarised, light settings): 12 min on 4 vCPUs (AMD EPYC).", "r²SCAN single point with independent-particle optics (36 atoms, 60 k-points, 247 empty bands, k·p interpolation between the k-points, spin-polarised): 58 min on 16 vCPUs (AMD EPYC).", "r²SCAN single point with independent-particle optics (36 atoms, 60 k-points, 1 k-point for the optics, 141 empty bands, spin-polarised): 11 min on 32 vCPUs (Intel Xeon).", "Together these used 51 vCPU-hours.", "Of these, the runs added for an absorption spectrum (methods run: r²SCAN) used 21 vCPU-hours.", "A calculation may also rest on runs that weren't added for it."]}}